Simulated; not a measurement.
{"formula": "Ba2MgGe2O7", "space_group": "P-42_1m", "property": "point defect", "of": {"defect": "Mg vacancy"}, "method": {"name": "r²SCAN supercell at one k-point, searched from several starting structures in PBEsol, corrected for its size, and set against HSE06's band edges", "program": "VASP 6.6.1, with our DFT code for the band edges and the permittivity, and pydefect 0.10.1 for the correction"}, "notes": ["Charges from +4 to −2 were calculated, in a supercell of 48 atoms whose images lie 10.1 Å apart. There, at one mean-value k-point, away from Γ, VASP relaxed 35 defect structures with PBEsol, and then, with r²SCAN, the best at each charge that the defect held. A relaxation stops, often at its first step in the second functional, once it is predicted to gain under 4 meV more in the first or 8 meV in the second, and that gain is counted. One that runs out of steps may have up to 50 meV left. The size correction (after Kumagai and Oba) uses a static permittivity of 7.7 to 8.9 by axis.", "Only the nearest neighbours are listed, so longer bonds may be left out.", "The remaining notes are on the crystal's structure and ground state.", "The gap in r²SCAN is typically 20 to 30% too narrow, by our tests."], "caution": "Some of these results are doubtful; see the notes after them.", "structure": {"cell": {"a": 8.388, "c": 5.562}, "sites": [["Ba", "4e", 0.1651, 0.6651, 0.4911], ["Mg", "2a", 0, 0, 0], ["Ge", "4e", 0.3589, 0.8589, 0.0421], ["O", "2c", 0, 0.5, 0.8394], ["O", "4e", 0.3612, 0.8612, 0.7315], ["O", "8f", 0.0792, 0.1829, 0.8142]], "relaxed_in": "r²SCAN", "starting_structure": "a calculated one from the Materials Project"}, "values": {"stable_charges": null, "transition_levels": null, "formation_energy_with_fermi_level_at_valence_band_top_eV": null, "formation_energy_with_fermi_level_in_mid_gap_eV": null}, "ground_state": {"method": "r²SCAN", "program": "our DFT code", "energy_above_hull_meV_per_atom": 0, "magnetic_order": "none"}, "notes_on_the_results": {"notes": ["The band edges are HSE06's, by our DFT code, 5.5 eV apart. Aligned by the mean electrostatic potential, HSE06's valence-band top lies 0.80 eV below r²SCAN's, and its conduction-band bottom 0.33 eV above r²SCAN's, whose gap is 4.39 eV with the supercell's settings. Unless it is said below, a deep level stays put while those edges move, so its depth changes by that edge's shift.", "The defect's levels aren't settled, since at a charge of +3 and +2 the whole cell rearranged. Started from the same rearrangement, the perfect supercell gains nothing that matters in PBEsol, so the rearrangement is the defect's own, and reaches too far for this cell.", "The study goes on without counting those runs of the defect, so none of the numbers below is settled. As the Fermi level rises through the gap, the defect's charge goes from +2 to 0, then −1, then −2. (+2/0) lies 1.49 eV above the valence-band top and 4.03 eV below the conduction-band bottom. It takes more than one electron at once (negative U), and there the charge +1 lies 0.14 eV higher. (0/−1) isn't settled: it comes out 1.87 eV above the valence-band top and 3.64 eV below the conduction-band bottom, but would move towards the trapped hole's level by as much as that one is too deep. The crossing (0/−2) doesn't depend on that, and lies 2.26 eV above the valence-band top. (−1/−2) lies 2.64 eV above the valence-band top and 2.88 eV below the conduction-band bottom: its hole traps itself on a single O (one with 2 Ba and 1 Ge neighbours). That comes from the closed shell's own orbital, counted from the band edge, which avoids the self-interaction that spreads such a carrier. This level moves with that edge, so HSE06's shift is no part of its depth.", "At a charge of −2, its 4 nearest O (at first 1.97 Å away) move about 0.25 Å outwards. At a charge of 0, one O atom nearby moves 1.0 Å, and then has 1 O at 1.48 Å, while 2 other O atoms move 0.6 to 0.9 Å. At a charge of +2, one O atom nearby moves 2.2 Å, into the empty site, and then has 2 O at 1.43 to 1.48 Å. At a charge of −1 the defect has the trapped hole. 83% of its orbital is on one O. The O's bond to Ge, of 1.74 Å, lengthens by 0.08 Å, and its 2 bonds to Ba, of 2.63 to 2.67 Å, lengthen by between 0.17 and 0.31 Å. The O moves 0.21 Å relative to those neighbours.", "Formation energy, not settled: 3.61 eV with the Fermi level in mid-gap (1.63 eV at the valence-band top and −1.90 eV at the conduction-band bottom), under the conditions of growth that favour the defect most, with a chemical potential, counted from the element at 0 K, of −5.10 eV for Mg, in equilibrium with O₂ gas at 1000 K and 1 bar and solid BaGeO₃ from OQMD. Under the conditions that favour it least, it costs 2.27 eV more. Where the energy is below zero, the defect would form until it had moved the Fermi level.", "At a charge of −1 the defect can capture an electron from the conduction-band bottom, which frees 2.88 eV. Its luminescence isn't settled, since its levels aren't, so these numbers are only for information. The atoms then move, by 3.9 amu^½ Å in mass-weighted distance, and give 1.20 eV to phonons, so the emission peaks at 1.67 eV. Of that relaxation, 0.43 eV is the correction for the cell's size, mostly for the ions' polarisation beyond it. The motion and its forces are only those within the cell. By the forces that set off that motion, the phonons' mean energy is 55 meV, and so the Huang–Rhys factor is 22. That makes the band 0.61 eV wide at half its height in the cold, and 0.68 eV at 300 K. The two states' parabolas cross 0.58 eV up, which is the classical barrier to capture without light. Any error in HSE06's gap passes into these energies.", "At a charge of +3, +2 and 0 at least one starting structure didn't settle, or rearranged the whole cell, and is left out. At a charge of 0 or above, the vacancy's holes can bond the anions around it in many ways. So further starting structures brought those anions together, or moved one towards the empty site. The most promising new structures, if any, were also relaxed in r²SCAN, and count where it finds them clearly lower. A still lower one isn't ruled out.", "These further numbers aren't settled. States at a charge of +3 and +2 aren't counted, since the whole cell rearranged. If they are counted, then by r²SCAN's own states, at +4, +3, +2, +1, 0, −1 and −2, without the trapped one, (+3/+2) lies 0.37 eV above the valence-band top, and (+2/0) lies 1.66 eV above the valence-band top."], "on_the_method": {"known_error": "This sort of defect wasn't checked systematically, but donors' levels deeper than 0.1 eV were 0.4 eV from measured ones on average, and anion vacancies' 0.6 eV; formation energies were 0.5 eV off for Schottky and Frenkel pairs, nearly all in halides, and a like calculation of neutral oxygen vacancies was 0.8 eV off."}}, "run_times": {"this_property": ["Our DFT code, r²SCAN single point (24 atoms, 24 k-points): 16 s on 4 vCPUs (AMD EPYC).", "Our DFT code, HSE06 single point with band energies (24 atoms, 16 k-points, bands at 1 k-point): 65 s on 16 vCPUs (AMD EPYC).", "Our DFT code, r²SCAN single point with band energies (24 atoms, 54 k-points, bands at 4 k-points): 25 s on 4 vCPUs (AMD EPYC).", "Our DFT code, r²SCAN DFPT Γ-point phonons, permittivity and Born charges with their ground state (24 atoms, 24 k-points, further k-points of its own for the field's response): 76 s on 16 vCPUs (AMD EPYC).", "pydefect, finite-size charge corrections, 42 runs: 2 to 3 s each on 4 vCPUs (AMD EPYC), summing to 93 s.", "Its runs, timed or not, include those on the perfect crystal, and any on an element, but not those behind its hull of competing phases."]}}